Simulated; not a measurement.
{"formula": "C11H7N5", "space_group": "Cc", "property": "Bader charges", "method": {"name": "r²SCAN+rVV10, with Bader's analysis of the density", "program": "our DFT code", "known_error": "In our tests on over 100 crystals, our DFT code's and VASP's mean charges of an element differed by 0.01 e in the median, and by about 0.3 e at most, in perchlorates, where our DFT code's match a calculation with all the electrons."}, "notes": ["Sites are numbered by element in the order of the structure's list, and are given only where an element's atoms differ by 0.05 e or more.", "A Bader charge is not an oxidation state: in a salt it's usually smaller, and in an alloy it also counts how the atoms share the space.", "Our own script averages the atoms' charges, and gives any maximum of the density on a bond between two like atoms of a non-metal or metalloid to those atoms.", "The remaining notes are on the crystal's structure and ground state.", "In a crystal of molecules, the gap in r²SCAN+rVV10 was typically 35 to 45% narrower than by G₀W₀ in our tests."], "values": {"mean_charges_e": {"C": 0.32, "H": 0.09, "N": -0.83}, "charges_of_unlike_sites_e": {"C1": 0.36, "C2": 0.65, "C3": 0.0, "C4": 0.95, "C5": 0.0, "C6": -0.03, "C7": 0.6, "C8": -0.03, "C9": -0.03, "C10": -0.02, "C11": 1.02, "H1": 0.06, "H2": 0.07, "H3": 0.08, "H4": 0.1, "H5": 0.11, "H6": 0.08, "H7": 0.14, "N1": -0.57, "N2": -0.07, "N3": -0.96, "N4": -1.27, "N5": -1.26}, "mean_basin_volumes_Å3": {"C": 9.5, "H": 6.5, "N": 15.4}}, "structure": {"cell": {"a": 10.009, "b": 14.553, "c": 7.102, "beta": 117.43}, "sites": [["C", "4a", 0, 0.0064, 0], ["C", "4a", 0.0119, 0.1629, 0.495], ["C", "4a", 0.0575, 0.094, 0.0058], ["C", "4a", 0.058, 0.3596, 0.9678], ["C", "4a", 0.0805, 0.0742, 0.5074], ["C", "4a", 0.0944, 0.2483, 0.499], ["C", "4a", 0.165, 0.4235, 0.9749], ["C", "4a", 0.2002, 0.1016, 0.0224], ["C", "4a", 0.2259, 0.0635, 0.5269], ["C", "4a", 0.2848, 0.023, 0.0347], ["C", "4a", 0.3042, 0.4062, 0.9808], ["H", "4a", 0.0229, 0.3081, 0.4741], ["H", "4a", 0.1327, 0.2473, 0.3777], ["H", "4a", 0.1955, 0.2554, 0.6517], ["H", "4a", 0.2474, 0.1693, 0.0273], ["H", "4a", 0.2914, 0.1237, 0.5338], ["H", "4a", 0.3966, 0.03, 0.0475], ["H", "4a", 0.4909, 0.346, 0.4967], ["N", "4a", 0.1463, 0.484, 0.4797], ["N", "4a", 0.2632, 0.4417, 0.4876], ["N", "4a", 0.3598, 0.4924, 0.9878], ["N", "4a", 0.3769, 0.3285, 0.9818], ["N", "4a", 0.4692, 0.1932, 0.461]], "relaxed_in": "r²SCAN+rVV10", "starting_structure": "a measured one from the Crystallography Open Database"}, "ground_state": {"method": "r²SCAN+rVV10", "program": "our DFT code", "energy_above_hull_meV_per_atom": 277, "magnetic_order": "none"}, "notes_on_the_results": {"notes": ["The remaining notes are on the crystal's structure and ground state.", "Its volume ends 5% smaller than in the measured structure from which it began. The calculation leaves out thermal and zero-point expansion."]}, "run_times": {"this_property": ["Our DFT code, r²SCAN+rVV10 single point with Bader charges (46 atoms, 90 k-points): 40 s on 16 vCPUs (AMD EPYC)."]}}